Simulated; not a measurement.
{"formula": "Y2PtGe2", "space_group": "C2/m", "property": "electric field gradients and quadrupole couplings", "method": {"name": "r²SCAN", "program": "dft", "known_error": "These runs use the DFT code's usual PAW data, as the ground state did."}, "notes": ["The gradients are for atoms at rest. Vzz is the tensor's principal value of largest size. A coupling is the size of eQVzz/h, for the isotope's tabulated quadrupole moment Q (Stone, IAEA, INDC(NDS)-0833, 2021). A site's number counts its element's sites in the structure's order.", "Spin–orbit coupling is left out, which can move the gradients at and beside Pt. In our tests it moved some heavy elements' by next to nothing, and Bi's in Bi₂Se₃ by over half.", "We haven't compared a gradient at Pt with measurement, so the known error doesn't cover it.", "The gradients are those of the magnetic state, whose order, uneven filling of the orbitals or slight distortion can give a site a gradient or an asymmetry that the structure's symmetry forbids. Where it makes a site's atoms differ, the largest is given. An NQR line leaves out the hyperfine field of that order, which would split it."], "caution": "Some of these results are doubtful; see the notes after them.", "values": {"sites": {"Y1": {"Vzz_1e21_V_per_m2": -3.2, "asymmetry": 0.63}, "Y2": {"Vzz_1e21_V_per_m2": -2.32, "asymmetry": 0.98}, "Pt": {"Vzz_1e21_V_per_m2": 19.0, "asymmetry": 0.52, "Vzz_axis": "towards a neighbouring Ge"}, "Ge1": {"Vzz_1e21_V_per_m2": 10.5, "asymmetry": 0.2, "isotope": "73Ge", "quadrupole_coupling_size_MHz": 49.8, "highest_NQR_line_MHz": 8.28}, "Ge2": {"Vzz_1e21_V_per_m2": 9.12, "asymmetry": 0.41, "isotope": "73Ge", "quadrupole_coupling_size_MHz": 43.2, "highest_NQR_line_MHz": 7.1}}}, "structure": {"cell": {"a": 10.455, "b": 4.337, "c": 10.4, "beta": 117.64}, "sites": [["Y", "4i", 0.0132, 0, 0.3301], ["Y", "4i", 0.1891, 0, 0.1129], ["Pt", "4i", 0.2701, 0, 0.6642], ["Ge", "4i", 0.357, 0, 0.4461], ["Ge", "4i", 0.4775, 0, 0.1133]], "relaxed_in": "r²SCAN", "starting_structure": "a calculated one from the Alexandria database"}, "ground_state": {"method": "r²SCAN", "program": "dft", "energy_above_hull_meV_per_atom": 20, "magnetic_order": "ferromagnetic", "kind_of_order_is_decided_in_this_method": false}, "notes_on_the_results": {"notes": ["By Löwdin's projections in the DFT code, Pt's d orbitals hold 8.95 electrons, and dxy + dx²−y² − (dxz + dyz)/2 − dz² is −0.03, with z along the axis of Vzz. These counts move charge from anions to cations, so they compare only between sites with like neighbours, and to about 0.03 electron. A positive imbalance makes Vzz more positive, but uneven p orbitals, which aren't counted, often outweigh it.", "The gradient at Pt is what is left of large parts that cancel.", "At Y1, Y2, Ge1 and Ge2, a coarser mesh of k-points may change the gradient by up to a quarter, or by 0.04 × 10²¹ V/m² where it is small.", "Where the asymmetry is near 1, Vzz's sign and axis say little.", "The remaining notes are on the crystal's structure and ground state.", "The magnetic order is undecided, since the lowest states are too close to rank with confidence. DFT often gives a metal weak moments that the real one lacks, so this one's may not be real."]}, "run_times": {"this_property": ["r²SCAN single point with electric field gradients (10 atoms, 2,304 k-points, spin-polarised): 7.3 min on 16 vCPUs (Intel Xeon).", "r²SCAN single point with electric field gradients on a coarser k-mesh as a check (10 atoms, 960 k-points, spin-polarised): 6.1 min on 16 vCPUs (Intel Xeon).", "r²SCAN single point (10 atoms, 480 k-points, spin-polarised): 59 s on 16 vCPUs (AMD EPYC).", "Together these used 3.8 vCPU-hours."]}}